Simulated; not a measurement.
{"material": "amorphous SiO₂/largely crystalline HfO₂ with an oxide layer of 50% Sr and 50% Y", "family": "dipole layers between amorphous silica and largely crystalline hafnia", "design": {"dopant": "Sr", "codopant": "Y", "share": 50}, "added_cations_1e14_per_cm2": {"Sr": 3.63, "Y": 3.63}, "method": "Learned potentials made this structure. NEP89 quenched the two films, and PET-MAD relaxed them, and then, with every mass set to 25 u, melted the middle of the stack at 5000 K, held it at 3200 K for 4.5 ps, cooled it to 1400 K in 9 ps and then to 100 K, and relaxed it. r²SCAN at 500 eV (PAW, Γ point, dipole correction) then relaxed it for up to 12 steps, towards 0.12 eV/Å. Atoms tagged 0 stayed where the potentials put them, and those tagged 2 moved as one body. The undoped stacks' and crystalline oxides' values were calculated beforehand in the DFT code, with the same PAW files. A threshold shift is the vacuum step of a blank, which is the same stack with a layer of HfO₂, less this stack's.", "check_against_measurements": "This method missed its check: for six elements, differences between mean shifts were 0.32 V off, where 0.25 was allowed and predicting no change gives 0.44. That supports a large change's direction, and not its size. The other quantities are unchecked. Measured with Sr alone, in other stacks: the most negative of five caps of unknown dose (Kirsch et al., Applied Physics Letters, 2008), whose shifts were 0.25 to 0.6 V in size (Sivasubramani et al., VLSI Symposium 2007). Measured with Y alone, in other stacks: −0.14 V for 0.1 nm of its oxide, and −0.22 V for 0.7 nm (Zheng et al., IEEE Transactions on Electron Devices, 2022).", "limits": "There is no silicon channel, gate metal or fixed charge, and the layer was put at the interface by hand. The potentials have no explicit long-range electrostatics. PET-MAD's energies favour large dipoles more than r²SCAN's do, so it probably exaggerates differences between layers. The slab's free faces can set its gap. The melt's height is fixed by an assumed volume for each oxide, which the added thickness mostly repeats.", "note": "This is one small glass. Its step scatters from glass to glass by 0.6 to 1.2 V, depending on the layer, so only the mean of many is a prediction. A state's shares are as the DFT code divides it among the atoms, and another division would give other shares.", "zero_of_the_shifts": "The blank only adds HfO₂ to HfO₂, which should shift nothing, yet its vacuum step lies 0.26 ± 0.05 V from that of the stack with no layer, for an unknown cause. So the zero of these shifts is unsure by about that much, and those from the blank were mostly more negative than the measured ones.", "threshold_shift_of_all_cells_V": {"mean": -0.611, "standard_error": 0.078, "cells": 128, "mean_from_the_stack_with_no_layer": -0.346}, "r2SCAN": {"vacuum_step_hafnia_less_silica_eV": -1.173, "slab_gap_eV": 3.906, "highest_filled_state_shares": {"O": 0.95, "Si": 0.03, "Hf": 0.0, "Y": 0.0, "Sr": 0.02}, "lowest_empty_state_shares": {"O": 0.56, "Si": 0.03, "Hf": 0.11, "Y": 0.15, "Sr": 0.16}, "threshold_shift_V": 0.425, "largest_force_left_eV_per_angstrom": 1.182, "dopants": {"Sr": {"effective_coordination_number": 4.68, "oxygen_bond_angstrom": 2.496, "share_of_its_oxygens_on_Si": 0.61, "share_of_its_oxygens_on_Hf": 0.5}, "Y": {"effective_coordination_number": 5.06, "oxygen_bond_angstrom": 2.274, "share_of_its_oxygens_on_Si": 0.75, "share_of_its_oxygens_on_Hf": 0.35}}, "Si_O_Si_bridges": 39, "oxygens_on_one_Si": 18, "O_O_bonds": 0}, "structure_from_the_learned_potentials": {"cell_angstrom": [10.5, 10.5, 29.0], "elements": "O Si Si O Si Si O O O O O O O O Si Si O Si O O Si O Si O O O O O O O O O Si Si Si Si O Si O O O O O O O O O Si Si Si O O Si O Si Si Si O O Si O Si O O O O O O O O Si O O O O Hf O Hf Hf O O Hf O O Hf O O O O O O O O O Hf O O O O Hf Hf O Hf Hf Hf O O Hf O Hf O O Hf Hf Hf O Hf O Hf Hf O Hf O O O O O O O O O O O O Hf O O Hf O O Hf Hf O O Y Y O O O O O Sr Y Sr O Sr Y O O O O Sr", "tags": "001111010100100111101010100001111000001110011111100001000101111000001001212112212111211222221112121212211222212222211212111111122121111222211212111111111111111111", "positions_angstrom": [[3.792, 8.636, 7.604], [7.759, 6.128, 5.871], [9.57, 2.941, 9.241], [2.075, 4.56, 11.352], [2.895, 1.08, 11.712], [10.43, 8.795, 14.832], [2.529, 9.743, 5.675], [4.054, 5.33, 9.819], [0.84, 8.974, 7.479], [9.67, 6.726, 9.68], [9.82, 1.981, 8.007], [0.315, 0.647, 5.987], [2.72, 0.093, 12.95], [5.934, 2.507, 5.581], [5.158, 8.145, 8.346], [1.705, 3.234, 10.56], [8.631, 2.392, 10.42], [3.156, 1.316, 8.941], [5.55, 2.924, 14.021], [5.305, 6.587, 7.963], [5.87, 8.387, 13.539], [7.894, 6.068, 7.482], [3.406, 5.499, 11.35], [7.062, 10.428, 5.535], [6.244, 2.941, 9.801], [6.581, 5.103, 5.423], [7.075, 1.338, 7.733], [5.059, 8.904, 5.298], [7.426, 7.683, 5.462], [5.247, 8.46, 9.905], [1.28, 9.778, 14.886], [2.787, 2.826, 9.413], [7.567, 3.667, 10.408], [0.003, 4.905, 6.01], [1.467, 10.311, 6.76], [2.9, 5.617, 5.804], [6.392, 8.9, 7.603], [5.436, 4.038, 5.889], [8.431, 2.24, 13.06], [2.829, 6.998, 11.491], [8.398, 2.748, 15.492], [0.161, 3.307, 5.857], [8.515, 2.015, 5.684], [7.56, 4.899, 11.399], [4.074, 2.164, 11.934], [1.5, 1.939, 11.504], [0.375, 3.641, 9.778], [6.408, 9.323, 10.743], [6.098, 1.481, 9.02], [7.073, 1.446, 6.115], [10.377, 5.223, 7.609], [4.625, 1.343, 8.313], [3.629, 8.592, 5.968], [8.542, 4.296, 9.032], [6.535, 8.962, 5.964], [9.963, 1.967, 6.387], [4.356, 5.309, 8.228], [7.09, 7.294, 13.359], [9.2, 5.596, 5.289], [9.329, 3.012, 14.137], [3.131, 0.337, 10.265], [4.211, 3.198, 13.221], [6.412, 0.305, 10.07], [1.372, 5.433, 5.336], [4.016, 4.548, 5.217], [2.956, 5.472, 7.43], [5.168, 4.098, 7.504], [2.117, 0.875, 7.834], [7.807, 8.552, 10.806], [3.246, 7.139, 5.397], [9.157, 5.873, 8.462], [4.336, 4.761, 12.505], [4.236, 7.49, 23.783], [7.501, 5.774, 18.572], [0.739, 10.304, 23.738], [6.107, 10.259, 19.665], [4.598, 6.247, 19.172], [0.738, 3.684, 22.248], [4.239, 8.936, 22.261], [2.869, 3.014, 14.119], [5.99, 5.099, 21.766], [2.716, 5.142, 19.566], [6.852, 0.747, 16.479], [9.64, 1.594, 18.112], [4.238, 3.684, 22.25], [7.751, 3.823, 20.12], [2.619, 4.17, 17.844], [5.99, 10.349, 21.776], [0.737, 5.05, 23.723], [7.736, 10.304, 23.737], [7.74, 5.051, 23.723], [2.488, 5.098, 21.767], [0.28, 2.314, 14.409], [9.49, 4.631, 14.003], [2.291, 0.054, 19.773], [7.736, 2.246, 23.779], [4.43, 7.721, 13.692], [7.736, 7.491, 23.781], [3.826, 1.043, 15.907], [5.987, 6.346, 23.353], [3.927, 8.018, 18.388], [4.236, 2.244, 23.781], [0.738, 8.938, 22.263], [0.773, 2.638, 18.503], [5.16, 10.114, 16.483], [2.489, 2.57, 21.966], [9.488, 7.823, 21.971], [7.738, 8.937, 22.262], [9.487, 10.35, 21.781], [5.997, 4.749, 19.461], [5.987, 7.823, 21.97], [2.487, 10.35, 21.778], [9.487, 6.345, 23.353], [9.486, 1.103, 23.362], [2.488, 6.346, 23.353], [0.729, 9.168, 20.124], [9.297, 5.127, 19.457], [0.738, 2.246, 23.777], [9.347, 0.152, 19.608], [5.987, 1.099, 23.36], [2.339, 9.459, 18.108], [0.637, 8.237, 18.146], [4.132, 9.287, 20.112], [2.709, 1.87, 19.044], [0.812, 4.148, 20.029], [4.092, 8.372, 16.487], [4.881, 0.782, 18.293], [9.487, 2.571, 21.967], [4.242, 10.302, 23.735], [6.131, 9.446, 14.766], [4.239, 5.05, 23.723], [9.919, 6.889, 18.937], [2.183, 6.881, 18.64], [0.601, 1.218, 20.025], [1.933, 1.306, 14.9], [9.489, 5.098, 21.765], [5.986, 2.571, 21.966], [7.736, 3.685, 22.248], [2.488, 7.824, 21.971], [4.214, 3.888, 20.174], [3.859, 2.405, 17.531], [2.488, 1.101, 23.361], [7.775, 9.164, 20.147], [0.738, 7.49, 23.782], [2.499, 8.411, 13.263], [8.767, 7.07, 11.941], [9.603, 9.496, 18.032], [5.906, 8.916, 18.132], [0.106, 7.754, 16.132], [0.146, 7.914, 13.404], [9.067, 9.632, 14.794], [6.928, 4.765, 13.807], [7.735, 2.438, 17.556], [0.815, 4.64, 15.756], [9.929, 4.166, 17.817], [1.542, 7.443, 8.979], [7.605, 0.728, 14.457], [5.633, 3.501, 17.872], [5.861, 9.462, 12.265], [1.671, 2.195, 16.67], [7.51, 1.12, 19.423], [7.977, 7.855, 17.503]]}, "structure_after_r2SCAN": {"cell_angstrom": [10.5, 10.5, 29.0], "elements": "O Si Si O Si Si O O O O O O O O Si Si O Si O O Si O Si O O O O O O O O O Si Si Si Si O Si O O O O O O O O O Si Si Si O O Si O Si Si Si O O Si O Si O O O O O O O O Si O O O O Hf O Hf Hf O O Hf O O Hf O O O O O O O O O Hf O O O O Hf Hf O Hf Hf Hf O O Hf O Hf O O Hf Hf Hf O Hf O Hf Hf O Hf O O O O O O O O O O O O Hf O O Hf O O Hf Hf O O Y Y O O O O O Sr Y Sr O Sr Y O O O O Sr", "tags": "001111010100100111101010100001111000001110011111100001000101111000001001212112212111211222221112121212211222212222211212111111122121111222211212111111111111111111", "positions_angstrom": [[3.792, 8.636, 7.604], [7.759, 6.128, 5.871], [9.466, 2.987, 9.19], [1.922, 4.536, 11.269], [2.966, 1.002, 11.743], [9.803, 8.916, 14.168], [2.529, 9.743, 5.675], [3.969, 5.377, 9.807], [0.84, 8.974, 7.479], [9.694, 6.762, 9.641], [9.82, 1.981, 8.007], [0.315, 0.647, 5.987], [2.72, -0.122, 12.834], [5.934, 2.507, 5.581], [5.158, 8.145, 8.346], [1.636, 3.152, 10.553], [8.615, 2.352, 10.375], [3.168, 1.313, 8.935], [4.762, 3.423, 14.514], [5.305, 6.587, 7.963], [5.748, 8.326, 13.338], [7.894, 6.068, 7.482], [3.177, 5.557, 11.259], [7.062, 10.428, 5.535], [6.185, 2.91, 9.858], [6.581, 5.103, 5.423], [7.075, 1.338, 7.733], [5.059, 8.904, 5.298], [7.426, 7.683, 5.462], [5.202, 8.499, 9.906], [0.53, 9.996, 14.293], [2.794, 2.797, 9.474], [7.441, 3.518, 10.728], [0.003, 4.905, 6.01], [1.467, 10.311, 6.76], [2.9, 5.617, 5.804], [6.392, 8.9, 7.603], [5.436, 4.038, 5.889], [7.305, 2.816, 12.349], [2.49, 7.009, 11.361], [7.702, 2.755, 14.755], [0.161, 3.307, 5.857], [8.515, 2.015, 5.684], [7.368, 5.107, 11.146], [3.975, 2.164, 12.279], [1.539, 1.853, 11.559], [0.341, 3.523, 9.756], [6.418, 9.336, 10.668], [6.096, 1.507, 9.009], [7.073, 1.446, 6.115], [10.377, 5.223, 7.609], [4.625, 1.343, 8.313], [3.629, 8.592, 5.968], [8.559, 4.334, 9.029], [6.535, 8.962, 5.964], [9.963, 1.967, 6.387], [4.356, 5.309, 8.228], [6.999, 7.306, 13.309], [9.2, 5.596, 5.289], [8.557, 3.2, 13.454], [3.25, 0.371, 10.271], [3.659, 3.421, 13.374], [6.436, 0.319, 10.041], [1.372, 5.433, 5.336], [4.016, 4.548, 5.217], [2.956, 5.472, 7.43], [5.168, 4.098, 7.504], [2.117, 0.875, 7.834], [7.753, 8.493, 10.689], [3.246, 7.139, 5.397], [9.157, 5.873, 8.462], [4.026, 4.835, 12.467], [3.076, 7.732, 23.0], [6.363, 5.952, 17.738], [-0.422, 10.546, 22.956], [4.967, 10.466, 18.911], [3.421, 6.497, 18.376], [-0.422, 3.927, 21.466], [3.078, 9.178, 21.478], [2.123, 3.346, 13.896], [4.83, 5.342, 20.984], [1.569, 5.356, 18.794], [5.84, 1.024, 15.626], [8.456, 1.843, 17.356], [3.077, 3.926, 21.468], [6.597, 4.064, 19.362], [1.448, 4.346, 17.085], [4.83, 10.591, 20.994], [-0.423, 5.292, 22.94], [6.575, 10.546, 22.955], [6.58, 5.293, 22.941], [1.328, 5.34, 20.985], [-0.669, 2.236, 13.256], [8.866, 4.79, 13.476], [1.179, 0.28, 18.985], [6.575, 2.488, 22.996], [4.354, 7.589, 13.141], [6.575, 7.733, 22.999], [2.809, 1.225, 15.236], [4.827, 6.588, 22.57], [2.766, 8.237, 17.512], [3.076, 2.486, 22.999], [-0.422, 9.18, 21.481], [-0.361, 2.834, 17.678], [4.207, 10.364, 15.755], [1.328, 2.812, 21.183], [8.328, 8.065, 21.189], [6.578, 9.179, 21.479], [8.326, 10.592, 20.999], [4.855, 5.022, 18.73], [4.827, 8.065, 21.188], [1.327, 10.593, 20.996], [8.327, 6.587, 22.571], [8.326, 1.345, 22.58], [1.327, 6.588, 22.57], [-0.398, 9.394, 19.372], [8.151, 5.305, 18.696], [-0.422, 2.488, 22.995], [8.185, 0.409, 18.812], [4.827, 1.341, 22.577], [1.226, 9.639, 17.342], [-0.511, 8.457, 17.521], [2.977, 9.484, 19.308], [1.623, 2.042, 18.183], [-0.343, 4.352, 19.24], [2.928, 8.566, 15.521], [3.866, 1.008, 17.489], [8.326, 2.813, 21.185], [3.082, 10.544, 22.952], [5.721, 9.204, 14.714], [3.078, 5.292, 22.941], [8.776, 7.078, 18.225], [1.041, 7.027, 17.71], [-0.514, 1.425, 19.198], [0.986, 1.516, 14.173], [8.328, 5.34, 20.983], [4.826, 2.813, 21.184], [6.576, 3.927, 21.466], [1.328, 8.066, 21.188], [3.048, 4.139, 19.403], [2.815, 2.671, 16.72], [1.327, 1.343, 22.578], [6.621, 9.388, 19.353], [-0.422, 7.732, 23.0], [2.28, 8.32, 13.33], [8.646, 6.86, 11.761], [8.46, 9.713, 17.255], [4.71, 9.101, 17.351], [-0.766, 7.936, 15.507], [-0.169, 7.826, 13.013], [8.462, 9.762, 13.882], [6.199, 5.047, 13.446], [6.587, 2.741, 16.737], [-0.168, 5.39, 15.346], [8.778, 4.389, 17.035], [1.496, 7.502, 9.054], [6.93, 0.731, 13.813], [4.511, 3.698, 17.264], [5.996, 9.624, 12.25], [0.447, 2.329, 15.845], [6.346, 1.344, 18.614], [6.833, 8.069, 16.709]]}, "run_times": ["melt and quench of 2 cells with the learned potential PET-MAD, 64 runs (162 atoms): 1,998 to 7,492 s each on 4 vCPUs (AMD EPYC, Intel Xeon).", "r²SCAN relaxation, 128 runs (162 atoms): 122 to 1,138 s each on 16 vCPUs (AMD EPYC, Intel Xeon).", "HSE06 single point, 4 runs (162 atoms): 464 to 1,174 s each on 16 vCPUs (AMD EPYC, Intel Xeon)."]}